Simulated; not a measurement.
{"formula": "HgAu2F8", "space_group": "P4/mcc", "property": "orbital make-up of the electronic states", "method": {"name": "r²SCAN, with Löwdin's projections of the states", "program": "our DFT code", "known_error": "In our tests on 61 crystals, our DFT code and VASP agreed within 0.05 eV on a centre and 1 point on a share nine times in ten, but another choice of orbitals often changes a share by 10 to 60% of itself, and typically moves a centre by 0.1 eV, or by 0.3 for an early metal's d and 0.7 for a metal's p."}, "notes": ["Our DFT code projects the states on free atoms' orbitals, made orthogonal by Löwdin's method, and our own script averages over energy, so counts and shares are approximate.", "A shell's centre is the mean energy of the middle 80% of its filled states, over all its element's atoms, and its marks are the means around their 10% and 90% points. Its count includes its share of the bonds, so a formally empty shell has one too.", "What a shell has below the lowest energy that is counted, as in the 2s bands of N, O and F, is left out, so its count can be short.", "Energies are from the valence-band top, and states are counted down to −12 eV, or −17 for Hg 5d. A shell may have gaps between its marks, so its centre is a mean and needn't be a level. Weight in a distant band can pull a mark far out, and the centre too.", "The shares of the highest filled and the lowest empty state are means over any states that are degenerate with them. Those within 0.3 eV can differ, since a flatter band nearby can outweigh that state.", "The rest of the states lies in shells that aren't named, such as most elements' outer s, or in no orbital, as between the atoms. Most metals' empty p shells aren't projected on, so their neighbours' counts and shares take in part of that weight.", "These states are calculated without spin–orbit coupling, which would split Au 5d and Hg 5d.", "The remaining notes are on the crystal's structure and ground state.", "In our tests on compounds of Rh, Ir, Pd, Pt or Au with oxygen or a halogen, the gap in r²SCAN was typically 30 to 50% narrower than HSE06's, which may itself be too wide.", "With spin–orbit coupling a gap in r²SCAN is usually too narrow, so it needn't be nearer the real one than the gap without."], "caution": "The crystal's structure or ground state is in some doubt; see the notes after the results.", "structure": {"cell": {"a": 5.786, "c": 10.452}, "sites": [["Hg", "2a", 0, 0, 0.25], ["Au", "4e", 0, 0.5, 0], ["F", "16n", 0.152, 0.3131, 0.1286]], "relaxed_in": "r²SCAN", "starting_structure": "a measured one from the Crystallography Open Database"}, "values": {"filled_shells": {"Hg 5d": {"electrons_per_atom": 9.9, "centre_eV": -3.8, "lower_mark_eV": -5.4, "upper_mark_eV": -1.7}, "Au 5d": {"electrons_per_atom": 8.6, "centre_eV": -2.68, "lower_mark_eV": -5.9, "upper_mark_eV": -0.3}, "F 2p": {"electrons_per_atom": 5.6, "centre_eV": -2.94, "lower_mark_eV": -5.7, "upper_mark_eV": -0.7}}, "shares_within_0.3_eV_of_the_valence_band_top_percent": {"F 2p": 53, "Au 5d": 42, "Hg 5d": 3, "the rest": 2}, "shares_within_0.3_eV_of_the_conduction_band_bottom_percent": {"Au 5d": 44, "F 2p": 37, "the rest": 19}, "shares_of_the_highest_filled_state_percent": {"F 2p": 53, "Au 5d": 43, "Hg 5d": 2, "the rest": 3}, "shares_of_the_lowest_empty_state_percent": {"Au 5d": 43, "F 2p": 36, "the rest": 21}}, "ground_state": {"method": "r²SCAN", "program": "our DFT code", "energy_above_hull_meV_per_atom": 0, "magnetic_order": "none"}, "notes_on_the_results": {"notes": ["The remaining notes are on the crystal's structure and ground state.", "Learned potentials relaxed some other structures of this formula and put them higher, and DFT didn't calculate them, so one may still be lower."]}, "run_times": {"this_property": ["Our DFT code, r²SCAN single point with density of states (22 atoms, 75 k-points, 600-point k-mesh for the density of states): 23 s on 16 vCPUs (AMD EPYC)."]}}